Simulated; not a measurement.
{"formula": "C6H6Br3N", "space_group": "P2_1/m", "property": "lattice thermal conductivity", "of": {"temperature_K": 300}, "method": {"name": "the phonons' Boltzmann equation with three-phonon, four-phonon and isotope scattering, and wave-like tunnelling between branches, on forces from r²SCAN+rVV10", "program": "The DFT code, phono3py 4.13 and FourPhonon 1.3, with our own scripts for the force constants", "known_error": "In our tests near 300 K, some in PBEsol, crystals that were too anharmonic for this method or had imaginary modes came out at 0.3 to 4 times the measured value."}, "notes": ["An element's sites are numbered in the order in which the structure lists them.", "Wavevectors q are in the reciprocal axes of the conventional cell.", "The remaining notes are on the crystal's structure and ground state.", "In a crystal of molecules, the gap in r²SCAN+rVV10 was typically 35 to 45% narrower than by G₀W₀ in our tests."], "caution": "Some of these results are doubtful; see the notes after them.", "structure": {"cell": {"a": 8.303, "b": 6.491, "c": 8.462, "beta": 106.76}, "sites": [["C", "2e", 0.0025, 0.25, 0.4815], ["C", "2e", 0.065, 0.25, 0.6521], ["C", "2e", 0.1129, 0.25, 0.3854], ["C", "2e", 0.2377, 0.25, 0.7258], ["C", "2e", 0.2848, 0.25, 0.4617], ["C", "2e", 0.3497, 0.25, 0.6322], ["H", "2e", 0.0628, 0.25, 0.2522], ["H", "2e", 0.4346, 0.25, 0.9435], ["H", "2e", 0.484, 0.25, 0.6919], ["H", "2e", 0.868, 0.25, 0.422], ["H", "4f", 0.2653, 0.1181, 0.9529], ["N", "2e", 0.3026, 0.25, 0.9045], ["Br", "2e", 0.4371, 0.25, 0.3321], ["Br", "2e", 0.7054, 0.25, 0.0603], ["Br", "2e", 0.9184, 0.25, 0.787]], "relaxed_in": "r²SCAN+rVV10", "starting_structure": "a measured one from the Crystallography Open Database"}, "values": {"conductivity_W_per_m_K": null}, "ground_state": {"method": "r²SCAN+rVV10", "program": "dft", "energy_above_hull_meV_per_atom": 183, "magnetic_order": "none"}, "notes_on_the_results": {"notes": ["The conductivity isn't settled, since the calculation gives its phonons a mean width of 22.3% of their frequencies, counting none as over 100%, which is too wide for the method, whose limit is 8%. That width may be the method's error, since the crystal has stiff bonds, with phonons up to 3239 cm⁻¹, and where such bonds swing, as in a molecular ion, this method can overstate four-phonon scattering. Without four-phonon scattering, whose calculated rates are unsure once they are so high, the mean width would be 3.1%. The fitted force constants give no imaginary phonon.", "Much of the heat would pass by tunnelling between modes, which this method overestimates in a crystal of weakly bound layers, chains or molecules. The solution itself came to 1.83 W/(m K), as a mean over directions. That and the figures below may be far off, and count as no values. In our tests, crystals that were too anharmonic mostly came out at 0.4 to 0.9 times their measured conductivities, but CuI at 4 times. The force constants were fitted to the forces in 70 randomly displaced supercells, with Born charges found by perturbation theory with r²SCAN.", "By direction, the solution came to 2.19 W/(m K) along a, 1.50 along b and 1.62 along c, and its principal values are 1.50, 1.57 and 2.41. The lowest lies along b. The lowest isn't settled, since much of it is tunnelling between modes, which this method overestimates across weakly bound layers or chains. The middle principal value, 1.57, may be too high, since 78% of it is tunnelling between modes, which this method overestimates across weakly bound chains or molecules.", "The heat capacity is 1.36 MJ/(m³ K). In displacements as large as classical thermal motion's, the cubic forces are 13% of the harmonic ones. The strongest bonds set that figure, which says little of a loosely held atom. Over all the modes, most of which carry little heat, the phonons' widths are on average 22.3% of their frequencies, and would be 3.1% without four-phonon scattering. Four-phonon collisions make 34% of the scattering of those that carry the heat.", "Half of the heat is carried by phonons below 30 cm⁻¹, and nine tenths below 77, in a spectrum that reaches 3239 and whose widest gap runs from 1622 to 2912. Half is carried by free paths of over 4.8 nm, in modes that hold 2.2% of the heat capacity. Half is carried by phonons that are faster than 1.5 km/s, and half by those that live longer than 3.7 ps. These medians follow whichever modes still carry the heat, so more scattering can raise them.", "By frequency, in steps of 10 cm⁻¹ from zero, the shares of the heat are 5, 17, 27, 18, 13, 6, 3, 3 and 4%, with 4% above 90. By branch, counted from the lowest at each wavevector, the first 6 carry 22, 22, 13, 8, 6 and 5%, and the other 90 together 24%.", "These are the 8 modes with the largest shares of the heat on this mesh of 175 wavevectors, each with its number of equivalent wavevectors, its frequency, speed and lifetime, and their joint share: branch 1 at q = (1/5, 1/7, 0), ×4, 17 cm⁻¹, 1.9 km/s, 8.0 ps, 2.9%; branch 2 at q = (0, 1/7, 0), ×2, 7 cm⁻¹, 0.96 km/s, 51 ps, 2.5%; branch 1 at q = (0, 1/7, 1/5), ×4, 18 cm⁻¹, 2.0 km/s, 5.9 ps, 2.3%; branch 2 at q = (1/5, 0, 0), ×2, 16 cm⁻¹, 1.9 km/s, 9.7 ps, 2.2%; branch 2 at q = (1/5, 2/7, 0), ×4, 26 cm⁻¹, 2.1 km/s, 5.8 ps, 2.0%; branch 2 at q = (1/5, 1/7, 1/5), ×4, 26 cm⁻¹, 1.9 km/s, 6.3 ps, 1.9%; branch 2 at q = (0, 1/7, 1/5), ×4, 22 cm⁻¹, 1.8 km/s, 5.3 ps, 1.6%; branch 2 at q = (1/5, 1/7, 0), ×4, 22 cm⁻¹, 1.8 km/s, 5.2 ps, 1.6%. The modes nearest Γ also stand for the longer waves that the mesh misses, so their shares, and those of the lowest frequencies, depend on the mesh. The four-phonon rates are sampled at random, so the lifetime and share of a mode that is scattered mostly that way can be far off.", "It would be 23% higher without four-phonon scattering, the same with one isotope of each element, and the same by relaxation times, which treat every collision as resisting the flow. Tunnelling between modes gives 81% of it, or 1.5 W/(m K), which is left out of the shares of the heat above. Our own correction for the longest sound waves, which phono3py's mesh samples poorly, gives 2% of the conductivity. In grains of 100 nm, whose walls scatter every phonon, it is 1.80 W/(m K), or 98% as much. That includes 1.5 W/(m K) of tunnelling, which was calculated again with the walls' scattering added to the modes' widths. Of the heat in those grains, tunnelling aside, half is carried below 31 cm⁻¹ and nine tenths below 78, and the lowest three branches carry 55%. Tunnelling isn't calculated again for the mean values without four-phonon scattering and with one isotope of each element, but is held at 1.5 W/(m K).", "By the fitted force constants, the lowest optical mode at Γ is 27 cm⁻¹, with 72% of its kinetic energy on Br (24% on Br3 and 24% on Br1) and 21% on C; and the lowest mode of the waves that double the cell, at q = (1/2, 0, 0), is 8 cm⁻¹, moving the atoms mostly along b, with 79% of its kinetic energy on Br (42% on Br1 and 36% on Br2) and 12% on C. Under 40 cm⁻¹ the fit can be off by tens of cm⁻¹, and can hide a weak instability. A mode can be low because its atoms are heavy, so these shares needn't show which atom is held most loosely.", "At 300 K its phonons are strongly damped. Heat then also shifts their frequencies, which is left out, and can change the value by a third or more. The widths and the four-phonon share may be too high, and the conductivity too low, since the crystal has stiff bonds, with phonons up to 3239 cm⁻¹, and where such bonds swing, as in a molecular ion, this method can overstate four-phonon scattering. Hydrogen's zero-point motion is large, and its effect on the force constants is left out. In our test, r²SCAN gave LiH 1.5 times its measured conductivity, and NaH 3 times a pressed pellet's.", "In its harmonic spectrum, by frozen waves, a mode at Γ or on the zone's boundary is too soft, beside the calculation's noise, to be sure of its frequency or that it's real."]}, "run_times": {"this_property": ["Drawing of randomly displaced supercells: 3 s on 4 vCPUs (AMD EPYC).", "r²SCAN+rVV10 single point, 74 runs: from 4 s (96 atoms, 4 k-points) to 34 s (160 atoms, 4 k-points) on 16 vCPUs, summing to 18 min.", "r²SCAN DFPT permittivity and Born charges with their ground state (32 atoms, 24 k-points, further k-points of its own for the field's response): 26 s on 16 vCPUs (Intel Xeon).", "phono3py and FourPhonon, phonon Boltzmann transport with three-phonon scattering and randomly sampled four-phonon processes, after a fit of force constants to given forces (32 atoms, 175 three-phonon q-points): 15 min on 16 vCPUs (AMD EPYC).", "Together these used 8.8 vCPU-hours."]}}